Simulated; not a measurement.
{"formula": "KPu4Br8", "space_group": "R-3m", "property": "effective masses", "method": {"name": "r²SCAN+rVV10 without spin–orbit coupling or phonons, as the bare bands' conductivity masses, averaged over each edge's carriers at 300 K", "program": "The DFT code and BoltzTraP2 26.3.1"}, "notes": ["A carrier's mass is the harmonic mean over directions.", "The distance to the next band is the least at one k-point, among the states within 0.1 eV of the edge.", "The moments are held in their order, which a real crystal may have lost at 300 K. Another order, even of nearly the same energy, can halve or double a heavy mass.", "Values are capped at 50 mₑ. A heavier mass is only rough, and the interpolation's noise can make it far too light.", "In reality an actinide's 5f bands are much changed by spin–orbit coupling and by correlation, which are left out, so the figures for any edge that is made of them are only a rough guide.", "The remaining notes are on the crystal's structure and ground state.", "A partly filled 5f shell has several states in r²SCAN, and a calculation can end in one that is up to 0.1 eV per atom above the lowest, with another gap and another ranking of the magnetic orders. In our tests, r²SCAN put plutonium's dihalides, Pu₂Cl₅ and Pu₂Br₅ 50 to 150 meV per atom below mixtures of the metal and the trihalide. That is doubtful, since a study of the phase diagram of Pu and PuCl₃ found no lower chloride (Los Alamos report LADC-5728).", "r²SCAN puts the filled 5f levels of plutonium too high and the empty ones too low, so the real gap may be much wider than r²SCAN's, as it was by 1.5 to 2 eV in our tests of three dioxides.", "The ground state's two gaps alone don't show whether spin–orbit coupling has inverted the bands.", "r²SCAN+rVV10 can choose the wrong magnetic order, or give one to a crystal that really has none."], "caution": "Some of these results are doubtful; see the notes after them.", "values": {"electron_mass_mₑ": 16, "electron_masses_by_direction_mₑ": {"in the ab plane": 11, "along c": "over 50"}, "electron_density_of_states_mass_mₑ": 15, "effective_density_of_conduction_states_at_300_K_per_cm3": 1.4e+21, "distance_to_the_next_conduction_band_of_its_spin_eV": 0.0, "hole_mass_mₑ": "over 50", "hole_masses_by_direction_mₑ": {"in the ab plane": 45, "along c": "over 50"}, "hole_density_of_states_mass_mₑ": 15, "effective_density_of_valence_states_at_300_K_per_cm3": 1.5e+21, "distance_to_the_next_valence_band_of_its_spin_eV": 0.3}, "structure": {"cell": {"a": 7.609, "c": 26.054}, "sites": [["K", "3a", 0, 0, 0], ["Pu", "3b", 0, 0, 0.5], ["Pu", "9d", 0.5, 0, 0.5], ["Br", "6c", 0, 0, 0.2441], ["Br", "18h", 0.1649, 0.8351, 0.5783]], "relaxed_in": "r²SCAN+rVV10", "starting_structure": "a calculated one from the Alexandria database"}, "ground_state": {"method": "r²SCAN+rVV10", "program": "dft", "energy_above_hull_meV_per_atom": 26, "magnetic_order": "antiferromagnetic", "kind_of_order_is_decided_in_this_method": false}, "notes_on_the_results": {"notes": ["Electrons: 10.7 mₑ in the ab plane and over 1100 along c, with a harmonic mean of 15.9. Their density-of-states mass, with all bands and valleys, is 14.8 mₑ. At the edge's own wavevector, the next band of its spin lies 0.13 eV higher. Among the states within 0.1 eV of the edge, that vertical distance falls to zero.", "Holes: 44.6 mₑ in the ab plane and over 100000 along c, with a harmonic mean of 67. Their density-of-states mass, with all bands and valleys, is 15.0 mₑ. At the edge's own wavevector, the next band of its spin lies 0.34 eV lower. Among the states within 0.1 eV of the edge, that vertical distance falls to about 0.30 eV.", "HSE06 leaves no gap, so the real crystal may be a semimetal without these band edges.", "The magnetic cell is twice as large as the crystal's primitive cell. That folds the bands, so the next band can be the same one, brought from another wavevector.", "The remaining notes are on the crystal's structure and ground state.", "The ground state's moments on plutonium are the spins alone, without the orbital moments that spin–orbit coupling brings. The real moments on plutonium, and their order, may be quite different, or they may vanish.", "The magnetic order is undecided, since the lowest states are too close to rank with confidence."], "on_the_method": {"known_error": "We have no test on magnets or on bands as narrow as its electrons' and holes', whose masses depend strongly on the functional, and whose real carriers often hop as small polarons."}}, "run_times": {"this_property": ["r²SCAN+rVV10 single point with band energies, 6 runs (26 atoms, 50 k-points, spin-polarised): from 44 s (bands at 14 k-points) to 14 min (bands at 320 k-points) on 16 vCPUs, summing to 32 min.", "BoltzTraP2, band interpolation and Boltzmann transport (26 atoms, 24 bands, 203 irreducible k-points): 4 s on 4 vCPUs (AMD EPYC).", "Together these used 8.5 vCPU-hours."]}}